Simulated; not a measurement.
{"formula": "Zn2SnSiAs4", "space_group": "I-4", "property": "point defect", "of": {"defect": "P on Si's site"}, "method": {"name": "HSE06 supercell at one k-point, with the atoms held where r²SCAN left them after a search in PBEsol, and corrected for its size", "program": "VASP 6.6.1, with our DFT code for the band gap and the permittivities, and pydefect 0.10.1 for the correction", "known_error": "Twenty donors' levels were 0.13 eV from measured ones on average, but the eight deeper than 0.1 eV were 0.3 off and the worst 1.2."}, "notes": ["Charges from +1 to −3 were calculated, in a supercell of 48 atoms whose images lie 10.7 Å apart. There, at one mean-value k-point, away from Γ, VASP relaxed 21 defect structures with PBEsol, and then, with r²SCAN, the best at each charge that the defect held. A relaxation stops, often at its first step in the second functional, once it is predicted to gain under 4 meV more in the first or 8 meV in the second, and that gain is counted. One that runs out of steps may have up to 50 meV left. The size correction (after Kumagai and Oba) uses a static permittivity of 14.0 to 14.2 by axis.", "Only the nearest neighbours are listed, so longer bonds may be left out."], "structure": {"cell": {"a": 5.733, "c": 11.356}, "sites": [["Zn", "2a", 0, 0, 0], ["Zn", "2c", 0, 0.5, 0.25], ["Sn", "2b", 0, 0, 0.5], ["Si", "2d", 0, 0.5, 0.75], ["As", "8g", 0.2297, 0.2454, 0.8672]], "relaxed_in": "r²SCAN", "starting_structure": "a calculated one from the Open Quantum Materials Database"}, "values": {"host_band_gap_eV": 1.36, "stable_charges": [1, 0], "transition_levels": [{"charges": "+1/0", "above_valence_band_eV": 1.29, "below_conduction_band_eV": 0.08}]}, "ground_state": {"method": "r²SCAN", "program": "our DFT code", "energy_above_hull_meV_per_atom": 7, "magnetic_order": "none"}, "notes_on_the_results": {"notes": ["VASP then ran HSE06 on four of the defect's structures and on the perfect cell, with the atoms held. Those are the states that were stable in r²SCAN or might become so, and the hybrid hasn't tested any other charge. The valence-band top is the perfect cell's highest level, moved by r²SCAN's step from its k-point to the true top, and the gap of 1.4 eV is HSE06's by our DFT code. These values leave out spin–orbit coupling, which narrows the ground state's gap by 0.10 eV.", "As the Fermi level rises through the gap, the defect's charge goes from +1 to 0. (+1/0) lies 1.29 eV above the valence-band top and 0.08 eV below the conduction-band bottom. No negative state was found to be stable in the gap (though the crossing (0/−1) lies only 0.04 eV inside the conduction band).", "Counting from the valence-band top, the study from r²SCAN's energies, in the same gap, has (+1/0) at 1.12 eV; (0/−1) at 1.36 eV.", "At a charge of +1, it has 4 As at 2.36 Å, where Si had 4 As at 2.37 Å. At a charge of 0, with one unpaired electron and 73% of the atoms' spin on four As and one P, it has 4 As at 2.41 to 2.43 Å, where Si had 4 As at 2.37 Å.", "The remaining notes are on the crystal's structure and ground state.", "At its size, the gap in r²SCAN is typically 20 to 40% too narrow, by our tests, and can be under half the real one."]}, "run_times": {"this_property": ["Our DFT code, r²SCAN single point (8 atoms, 4×4×4 k-mesh): 9 s on 4 vCPUs (AMD EPYC).", "Our DFT code, HSE06 single point with band energies (8 atoms, 75 k-points, bands at 3 k-points): 60 s on 16 vCPUs (AMD EPYC).", "Our DFT code, r²SCAN single point with band energies (8 atoms, 5×5×5 k-mesh, bands at 4 k-points): 12 s on 4 vCPUs (AMD EPYC).", "Our DFT code, r²SCAN DFPT Γ-point phonons, permittivity and Born charges with their ground state (8 atoms, 128 k-points, further k-points of its own for the field's response): 63 s on 16 vCPUs (AMD EPYC).", "pydefect, finite-size charge corrections, 25 runs: 2 to 3 s each on 4 vCPUs (AMD EPYC), summing to 53 s.", "Its runs, timed or not, include those on the perfect crystal, and the semilocal search for the defect's structures."]}}